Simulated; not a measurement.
{"material": "amorphous SiO₂/largely crystalline HfO₂ with an oxide layer of La, at 3.6×10¹⁴ cations/cm²", "family": "thinner and thicker dipole layers between amorphous silica and largely crystalline hafnia", "design": {"dopant": "La", "codopant": null, "share": 50, "cations": 4}, "added_cations_1e14_per_cm2": {"La": 3.63}, "method": "Learned potentials made this structure. NEP89 quenched the two films, and PET-MAD relaxed them, and then, with every mass set to 25 u, melted the middle of the stack at 5000 K, held it at 3200 K for 4.5 ps, cooled it to 1400 K in 9 ps and then to 100 K, and relaxed it. r²SCAN at 500 eV (PAW, Γ point, dipole correction) then relaxed it for up to 12 steps, towards 0.12 eV/Å. Atoms tagged 0 stayed where the potentials put them, and those tagged 2 moved as one body. The undoped stacks' and crystalline oxides' values were calculated beforehand in the DFT code, with the same PAW files. A threshold shift is the vacuum step of a blank, which is the same stack with a layer of HfO₂, less this stack's. The blank's layer has as many cations as this one. What HSE06 adds to the blank is taken from a blank with eight. No cell was tested for whether bonds still join the silica to the hafnia.", "check_against_measurements": "At this dose the method failed its check. With La, Al and Y, mean shifts from the blank were 0.165 V off, where predicting no shift gives 0.166, though the three came out in the measured order. From the stack with no layer, which wasn't the check's zero, they were 0.05 V off. The measured values were interpolated or scaled from other doses, and the other elements and quantities are unchecked at this one. Measured with La alone, in other stacks: −55 mV for each 10¹⁴/cm² (Suarez-Segovia et al., IEEE Electron Device Letters), and −0.35 V from a cap of unknown dose (Sato et al., VLSI Symposium 2008).", "limits": "There is no silicon channel, gate metal or fixed charge, and the layer was put at the interface by hand. The potentials have no explicit long-range electrostatics. PET-MAD's energies favour large dipoles more than r²SCAN's do, so it probably exaggerates differences between layers. The slab's free faces can set its gap. The melt's height is fixed by an assumed volume for each oxide, which the added thickness mostly repeats.", "note": "This is one small glass. Its step scatters from glass to glass by 0.6 to 1.2 V, depending on the layer, so only the mean of many is a prediction. A state's shares are as the DFT code divides it among the atoms, and another division would give other shares.", "zero_of_the_shifts": "The blank only adds HfO₂ to HfO₂, which should shift nothing, yet its vacuum step lies 0.21 ± 0.05 V from that of the stack with no layer, for an unknown cause. So the zero of these shifts is unsure by about that much, and those from the blank were mostly more negative than the measured ones.", "threshold_shift_of_all_cells_V": {"mean": -0.358, "standard_error": 0.069, "cells": 128, "mean_from_the_stack_with_no_layer": -0.145}, "r2SCAN": {"vacuum_step_hafnia_less_silica_eV": -0.558, "slab_gap_eV": 4.116, "highest_filled_state_shares": {"O": 0.95, "Si": 0.0, "Hf": 0.04, "La": 0.01}, "lowest_empty_state_shares": {"O": 0.07, "Si": 0.01, "Hf": 0.0, "La": 0.92}, "threshold_shift_V": -1.398, "largest_force_left_eV_per_angstrom": 0.091, "dopants": {"La": {"effective_coordination_number": 4.43, "oxygen_bond_angstrom": 2.385, "share_of_its_oxygens_on_Si": 0.47, "share_of_its_oxygens_on_Hf": 0.63}}, "Si_O_Si_bridges": 43, "oxygens_on_one_Si": 10, "O_O_bonds": 0}, "structure_from_the_learned_potentials": {"cell_angstrom": [10.5, 10.5, 28.0], "elements": "O O O O O Si O Si O O O O Si O Si O Si O Si O O O O Si O Si Si Si O Si O O O Si O Si Si O Si Si O O Si O O Si O Si O O O O O O O Si Si O O O O Si O O O O O O Si O O Si O O O O Hf O Hf Hf Hf Hf O O O O O O O Hf O O O O O O Hf O Hf Hf O O O O O O Hf O O O O Hf O Hf O O O Hf O Hf O O O O Hf O O O O O Hf Hf Hf O O Hf Hf O O Hf O Hf Hf Hf O O La O O O La O La La", "tags": "1110100010101001100111111110100100011111110100100011001110100000010000101121112222212122212111212212111121221121212122222211221222121111121121121111111111", "positions_angstrom": [[3.871, 2.005, 10.16], [2.079, 7.802, 9.833], [6.797, 8.312, 11.607], [7.817, 4.798, 7.977], [8.012, 5.853, 12.042], [1.522, 1.25, 6.226], [5.402, 3.393, 7.72], [4.64, 0.647, 6.357], [4.298, 8.31, 10.975], [2.52, 8.545, 5.406], [3.929, 4.787, 9.705], [1.077, 5.396, 6.707], [4.403, 0.617, 9.479], [9.558, 6.74, 7.938], [8.636, 4.002, 6.821], [9.662, 0.78, 9.21], [2.806, 7.823, 11.335], [3.071, 0.876, 6.112], [10.462, 2.067, 8.58], [8.851, 8.398, 15.433], [6.735, 4.034, 14.37], [7.57, 6.81, 9.652], [3.781, 1.361, 12.729], [9.453, 5.226, 11.664], [9.779, 3.691, 12.138], [0.309, 6.178, 13.975], [5.443, 9.248, 11.636], [1.106, 8.886, 6.123], [6.274, 8.625, 17.453], [4.436, 5.568, 5.725], [0.708, 10.421, 5.663], [0.46, 2.823, 9.917], [4.964, 9.688, 5.724], [10.241, 6.297, 6.519], [1.336, 2.779, 5.621], [10.423, 8.731, 15.184], [4.188, 5.254, 11.234], [9.292, 9.475, 12.226], [3.477, 2.517, 11.706], [9.59, 0.215, 13.195], [3.008, 6.256, 11.757], [9.575, 5.202, 10.043], [2.011, 4.146, 6.253], [0.015, 1.185, 12.158], [1.316, 8.785, 7.75], [4.153, 4.334, 8.205], [4.275, 3.884, 12.065], [5.995, 3.208, 6.196], [0.04, 7.7, 5.741], [4.352, 5.691, 7.346], [0.792, 7.715, 14.236], [1.989, 8.945, 12.126], [7.597, 3.036, 6.09], [9.241, 5.176, 5.851], [3.02, 10.199, 9.34], [0.397, 2.671, 11.523], [6.977, 6.764, 11.178], [9.753, 3.099, 7.562], [5.127, 9.612, 13.163], [5.626, 4.54, 5.331], [3.855, 8.33, 7.645], [4.02, 8.399, 6.015], [4.667, 7.1, 5.279], [5.421, 1.825, 5.592], [1.115, 1.322, 7.771], [5.491, 10.453, 10.5], [2.792, 3.655, 7.606], [5.012, 0.698, 7.942], [2.661, 8.774, 8.667], [3.067, 4.83, 5.211], [5.606, 5.971, 11.282], [8.626, 5.834, 8.907], [5.831, 0.284, 19.056], [9.298, 5.671, 19.038], [2.276, 1.996, 22.788], [2.353, 5.097, 19.071], [9.427, 6.721, 16.905], [5.887, 1.313, 15.554], [7.526, 8.394, 22.361], [2.274, 5.808, 21.265], [0.526, 8.395, 22.363], [0.526, 3.144, 22.363], [7.526, 6.921, 20.973], [9.307, 0.318, 19.175], [0.525, 9.646, 20.778], [0.116, 10.19, 14.412], [0.526, 1.672, 20.973], [5.777, 7.249, 22.787], [0.526, 4.396, 20.78], [7.478, 2.379, 14.995], [9.274, 9.688, 22.734], [0.035, 6.19, 12.348], [3.458, 10.23, 16.47], [0.946, 2.834, 17.576], [9.275, 1.996, 22.786], [4.663, 5.008, 16.747], [4.026, 8.394, 22.364], [7.525, 1.671, 20.972], [4.236, 4.382, 18.59], [5.775, 5.808, 21.265], [9.52, 5.91, 14.921], [5.786, 5.649, 19.166], [0.51, 8.298, 16.64], [1.343, 4.965, 14.269], [2.275, 7.247, 22.789], [9.153, 8.265, 18.38], [5.774, 0.558, 21.262], [9.275, 7.247, 22.788], [5.911, 3.146, 18.977], [1.986, 2.042, 15.302], [4.023, 4.394, 20.782], [6.174, 5.495, 15.591], [7.525, 9.645, 20.777], [0.767, 3.596, 15.576], [4.024, 9.644, 20.78], [2.219, 0.265, 19.051], [2.273, 9.689, 22.737], [2.275, 0.559, 21.263], [0.526, 6.922, 20.974], [9.276, 0.559, 21.262], [5.775, 1.998, 22.788], [5.775, 4.44, 22.739], [0.377, 5.275, 16.941], [7.798, 0.423, 17.103], [7.525, 3.143, 22.363], [4.026, 1.672, 20.974], [0.417, 0.33, 17.149], [4.025, 6.92, 20.977], [7.523, 4.395, 20.78], [2.272, 4.438, 22.74], [7.588, 9.539, 18.602], [9.276, 5.808, 21.264], [0.518, 9.322, 18.594], [7.368, 2.968, 17.006], [5.887, 7.172, 14.774], [0.454, 4.409, 18.739], [7.508, 4.412, 18.645], [9.275, 4.437, 22.736], [7.636, 5.728, 16.984], [5.786, 1.674, 17.586], [5.776, 9.689, 22.736], [9.407, 1.635, 17.554], [2.33, 1.207, 17.206], [4.026, 3.143, 22.364], [9.531, 2.598, 15.597], [3.868, 2.447, 17.733], [2.906, 10.392, 14.015], [1.972, 8.06, 18.836], [9.208, 3.15, 18.847], [8.26, 0.878, 13.805], [3.97, 8.814, 18.497], [1.915, 2.958, 11.919], [10.484, 9.587, 10.42], [6.628, 9.251, 15.118]]}, "structure_after_r2SCAN": {"cell_angstrom": [10.5, 10.5, 28.0], "elements": "O O O O O Si O Si O O O O Si O Si O Si O Si O O O O Si O Si Si Si O Si O O O Si O Si Si O Si Si O O Si O O Si O Si O O O O O O O Si Si O O O O Si O O O O O O Si O O Si O O O O Hf O Hf Hf Hf Hf O O O O O O O Hf O O O O O O Hf O Hf Hf O O O O O O Hf O O O O Hf O Hf O O O Hf O Hf O O O O Hf O O O O O Hf Hf Hf O O Hf Hf O O Hf O Hf Hf Hf O O La O O O La O La La", "tags": "1110100010101001100111111110100100011111110100100011001110100000010000101121112222212122212111212212111121221121212122222211221222121111121121121111111111", "positions_angstrom": [[3.884, 2.045, 10.081], [2.145, 7.778, 9.827], [6.896, 8.352, 11.559], [7.817, 4.798, 7.977], [8.156, 5.943, 12.059], [1.522, 1.25, 6.226], [5.402, 3.393, 7.72], [4.64, 0.647, 6.357], [4.407, 8.306, 10.929], [2.52, 8.545, 5.406], [3.989, 4.828, 9.702], [1.077, 5.396, 6.707], [4.41, 0.626, 9.47], [9.558, 6.74, 7.938], [8.636, 4.002, 6.821], [9.637, 0.806, 9.195], [2.911, 7.836, 11.315], [3.071, 0.876, 6.112], [10.462, 2.067, 8.58], [9.192, 8.365, 15.394], [7.175, 4.049, 14.309], [7.577, 6.8, 9.65], [3.826, 1.31, 12.58], [9.542, 5.216, 11.649], [9.823, 3.659, 12.105], [0.601, 6.11, 13.88], [5.533, 9.27, 11.592], [1.106, 8.886, 6.123], [6.766, 8.599, 17.382], [4.436, 5.568, 5.725], [0.708, 10.421, 5.663], [0.514, 2.822, 9.887], [4.964, 9.688, 5.724], [10.241, 6.297, 6.519], [1.336, 2.779, 5.621], [10.747, 8.669, 15.078], [4.282, 5.261, 11.24], [9.498, 9.42, 12.191], [3.532, 2.529, 11.646], [9.849, 0.152, 13.148], [3.122, 6.282, 11.77], [9.588, 5.188, 10.023], [2.011, 4.146, 6.253], [0.171, 1.17, 12.097], [1.316, 8.785, 7.75], [4.153, 4.334, 8.205], [4.366, 3.866, 12.031], [5.995, 3.208, 6.196], [0.04, 7.7, 5.741], [4.352, 5.691, 7.346], [1.077, 7.653, 14.1], [2.139, 8.993, 12.082], [7.597, 3.036, 6.09], [9.241, 5.176, 5.851], [3.023, 10.202, 9.333], [0.477, 2.678, 11.492], [7.061, 6.784, 11.202], [9.753, 3.099, 7.562], [5.287, 9.618, 13.137], [5.626, 4.54, 5.331], [3.855, 8.33, 7.645], [4.02, 8.399, 6.015], [4.667, 7.1, 5.279], [5.421, 1.825, 5.592], [1.115, 1.322, 7.771], [5.526, 10.488, 10.473], [2.792, 3.655, 7.606], [5.012, 0.698, 7.942], [2.661, 8.774, 8.667], [3.067, 4.83, 5.211], [5.712, 5.956, 11.345], [8.626, 5.834, 8.907], [6.36, 0.229, 18.986], [9.828, 5.632, 18.946], [2.819, 1.925, 22.702], [2.886, 5.055, 18.985], [9.888, 6.665, 16.872], [6.349, 1.337, 15.51], [8.069, 8.323, 22.274], [2.817, 5.736, 21.179], [1.068, 8.324, 22.277], [1.069, 3.072, 22.277], [8.069, 6.85, 20.886], [9.839, 0.274, 19.081], [1.068, 9.574, 20.692], [0.419, 10.145, 14.321], [1.069, 1.601, 20.887], [6.319, 7.178, 22.701], [1.069, 4.324, 20.694], [7.928, 2.411, 14.95], [9.816, 9.617, 22.648], [0.224, 6.091, 12.274], [3.981, 10.205, 16.398], [1.474, 2.798, 17.495], [9.817, 1.925, 22.7], [5.17, 5.002, 16.681], [4.569, 8.322, 22.278], [8.067, 1.6, 20.886], [4.764, 4.342, 18.517], [6.318, 5.736, 21.179], [9.855, 5.863, 14.878], [6.319, 5.596, 19.09], [0.928, 8.279, 16.498], [1.668, 4.92, 14.137], [2.818, 7.176, 22.703], [9.67, 8.226, 18.323], [6.317, 0.487, 21.176], [9.818, 7.176, 22.702], [6.439, 3.097, 18.921], [2.462, 1.98, 15.234], [4.566, 4.322, 20.696], [6.656, 5.53, 15.523], [8.068, 9.573, 20.691], [1.244, 3.539, 15.492], [4.566, 9.572, 20.693], [2.746, 0.215, 18.967], [2.816, 9.618, 22.651], [2.817, 0.487, 21.177], [1.068, 6.851, 20.888], [9.818, 0.488, 21.176], [6.318, 1.927, 22.701], [6.317, 4.368, 22.653], [0.857, 5.226, 16.832], [8.289, 0.412, 17.041], [8.068, 3.072, 22.277], [4.568, 1.6, 20.888], [0.955, 0.297, 17.056], [4.568, 6.849, 20.89], [8.066, 4.323, 20.694], [2.815, 4.367, 22.654], [8.107, 9.499, 18.512], [9.818, 5.737, 21.178], [1.037, 9.274, 18.491], [7.876, 2.956, 16.935], [6.294, 7.187, 14.683], [0.987, 4.379, 18.641], [8.028, 4.366, 18.568], [9.818, 4.366, 22.65], [8.093, 5.716, 16.947], [6.311, 1.643, 17.538], [6.319, 9.618, 22.65], [9.934, 1.581, 17.473], [2.865, 1.184, 17.156], [4.568, 3.072, 22.278], [10.021, 2.547, 15.495], [4.389, 2.426, 17.673], [3.136, 10.35, 14.001], [2.478, 8.005, 18.653], [9.744, 3.111, 18.742], [8.542, 0.807, 13.793], [4.502, 8.79, 18.407], [1.987, 3.019, 11.873], [10.573, 9.618, 10.328], [6.974, 9.286, 15.032]]}, "run_times": ["melt and quench of 2 cells with the learned potential PET-MAD, 64 runs (154 atoms): 1,943 to 4,357 s each on 4 vCPUs (AMD EPYC, Intel Xeon).", "r²SCAN relaxation, 128 runs (154 atoms): 103 to 865 s each on 16 vCPUs (AMD EPYC, Intel Xeon).", "HSE06 single point, 4 runs (154 atoms): 361 to 417 s each on 16 vCPUs (AMD EPYC)."]}